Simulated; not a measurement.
{"formula": "SrCuTaS4", "space_group": "P2_1/m", "property": "band gap", "method": {"name": "HSE06, without phonons or spin–orbit coupling, but for the values that name the coupling", "program": "dft", "known_error": "In our tests on nine compounds of Cu with an early transition metal, HSE06 was usually too wide, by 0.3 eV on average, and in two such oxides of Ag it was within 0.25."}, "notes": ["HSE06's band edges were sought on its k-mesh, at points where the ground state's bands lie at or near their edges, and where its own levels pointed to a narrower gap. So a place that symmetry doesn't fix is usually taken from those bands, and is only rough.", "The change that spin–orbit coupling makes to the gap is from HSE06 made self-consistent with it.", "Coordinates of k are in the reciprocal axes of the conventional cell."], "values": {"band_gap_eV": 2.95, "gap_type": "indirect", "valence_top_at": "zone-boundary point k = (0.5, 0, 0)", "conduction_bottom_at": "near k = (0.3, 0.04, −0.22)", "least_direct_gap_eV": 2.99, "least_direct_gap_at": "zone-boundary point k = (0.5, 0, 0)", "band_gap_with_spin_orbit_eV": 2.92, "least_direct_gap_with_spin_orbit_eV": 2.98}, "structure": {"cell": {"a": 5.682, "b": 7.841, "c": 7.777, "beta": 100.26}, "sites": [["Sr", "2e", 0.1874, 0.25, 0.1058], ["Cu", "2e", 0.3026, 0.25, 0.6957], ["Ta", "2e", 0.7929, 0.25, 0.6958], ["S", "2e", 0.495, 0.25, 0.4595], ["S", "2e", 0.6158, 0.25, 0.937], ["S", "4f", 0.0515, 0.024, 0.7311]], "relaxed_in": "r²SCAN+rVV10", "starting_structure": "a calculated one from the Alexandria database"}, "ground_state": {"method": "r²SCAN+rVV10", "program": "dft", "energy_above_hull_meV_per_atom": 105, "band_gap_eV": 2.15, "band_gap_with_spin_orbit_eV": 2.12, "magnetic_order": "none"}, "run_times": {"this_property": ["HSE06 single point with band energies, 2 runs (14 atoms): 17 s (12 k-points, bands at 2 k-points) and 22 s (36 k-points, bands at 7 k-points) on 16 vCPUs (AMD EPYC).", "HSE06+SOC single point with band energies (14 atoms, 12 k-points, bands at 2 k-points): 2.2 min on 16 vCPUs (AMD EPYC).", "Together these used 46 vCPU-minutes."]}}